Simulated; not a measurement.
{"formula": "NiCu3", "space_group": "Pm-3m", "property": "surface energy and work function", "of": {"face": "(1 0 0)", "terminations": ["NiCu, with 2 Cu at 1.77 Å beneath it as cut", "2 Cu, with NiCu at 1.77 Å beneath it as cut"]}, "method": {"name": "r²SCAN on a slab", "program": "dft", "known_error": "In our r²SCAN tests, work functions were 0.2 eV too low on average and up to 0.7 (37 faces of 16 crystals), and five elements' mean surface energies within 21% of measurement; compounds' are untested."}, "notes": ["The slab has no spin, so any moment that Ni would take up at the face is left out.", "The surface stress is rough: in our test on one face of a metal, it went from 0.8 to 1.9 N/m with the mesh and the thickness.", "The cut breaks 31.8 Cu–Cu (2.51 Å) and 31.8 Ni–Cu (2.51 Å) bonds per nm², for the two new faces together.", "The slab's two sides differ, so its energy and stress are their means, and any pair of numbers is in the order of the terminations.", "The slab is bare and stoichiometric. A learned potential (PET-OMat) chose its cut and starting positions, from which r²SCAN relaxed it, with its middle held. A reconstruction may have been missed, and no other thickness was tried."], "structure": {"cell": {"a": 3.544}, "sites": [["Ni", "1a", 0, 0, 0], ["Cu", "3c", 0, 0.5, 0.5]], "relaxed_in": "r²SCAN", "starting_structure": "an ordered model of a disordered alloy, made by putting other elements into a structure from the Materials Project or the Crystallography Open Database and relaxing it with the learned potential PET-OMat", "slab": {"atoms": 16, "thickness_A": 14.2, "surface_cell": {"a": 3.54, "b": 3.54, "gamma": 90.0}}}, "values": {"mean_surface_energy_J_per_m2": 1.99, "work_function_eV": [4.85, 4.65], "mean_tensile_surface_stress_averaged_over_directions_N_per_m": 2.1, "outer_atoms_move_out_from_slab_middle_A": [{"Ni": -0.05, "Cu": 0.0}, {"Cu": -0.04}]}, "ground_state": {"method": "r²SCAN", "program": "dft", "energy_above_hull_meV_per_atom": 32, "magnetic_order": "none"}, "notes_on_the_results": {"notes": ["The remaining notes are on the crystal's structure and ground state.", "Another structure of this formula, one built by analogy with a form of PdCu₃, in space group P4/mmm, lies 6 meV per atom below the crystal."]}, "run_times": {"this_property": ["The learned potential PET-OMat, first guess at the structure, which DFT may not use (4 atoms): 14 s on 4 vCPUs (AMD EPYC).", "The learned potential PET-OMat, screening and relaxations of candidate slabs, 3 runs (at most 112 atoms): from 28 s (1 face) to 54 s (8 faces) on 16 vCPUs, summing to 2.1 min.", "r²SCAN relaxation in a fixed cell, 4 runs (cell with vacuum): from 14 s (16 atoms, 121 k-points, 4 steps) to 71 s (48 atoms, 48 k-points, 5 steps) on 16 vCPUs (AMD EPYC), summing to 2.0 min.", "r²SCAN single point, 3 runs (cell with vacuum): from 18 s (28 atoms, 121 k-points) to 83 s (48 atoms, 88 k-points) on 16 vCPUs (AMD EPYC), summing to 2.2 min.", "r²SCAN single point, 5 runs: from 14 s (4 atoms, 4,864 k-points) to 49 s (8 atoms, 2,288 k-points) on 4 vCPUs (AMD EPYC), summing to 2.9 min.", "Together these used 1.9 vCPU-hours.", "These runs were for 4 cuts of its faces together."]}}